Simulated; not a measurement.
{"formula": "Ti2TaFe3", "space_group": "P4/mmm", "property": "orbital make-up of the electronic states", "method": {"name": "r²SCAN, with Löwdin's projections of the states", "program": "our DFT code", "known_error": "In our tests on 61 crystals, our DFT code and VASP agreed within 0.05 eV on a centre and 1 point on a share nine times in ten, but another choice of orbitals often changes a share by 10 to 60% of itself, and typically moves a centre by 0.1 eV, or by 0.3 for an early metal's d and 0.7 for a metal's p."}, "notes": ["Our DFT code projects the states on free atoms' orbitals, made orthogonal by Löwdin's method, and our own script averages over energy, so counts and shares are approximate.", "A shell's centre is the mean energy of the middle 80% of its filled states, over all its element's atoms, and its marks are the means around their 10% and 90% points. Its count includes its share of the bonds, so a formally empty shell has one too.", "Energies are from the Fermi level, and states are counted down to −12 eV, or −17 for Ti 3d and Ta 5d. A shell may have gaps between its marks, so its centre is a mean and needn't be a level. Weight in a distant band can pull a mark far out, and the centre too.", "Densities of states are of both spins, and are converged to about 5%, except beside narrow peaks and in dips. Those at the Fermi level are averaged over about 0.1 eV, so beside a steep edge they take in its tail.", "The rest of the states lies in shells that aren't named, such as most elements' outer s, or in no orbital, as between the atoms. Most metals' empty p shells aren't projected on, so their neighbours' counts and shares take in part of that weight.", "These states are calculated without spin–orbit coupling, which would split Ta 5d.", "The remaining notes are on the crystal's structure and ground state.", "r²SCAN puts the magnetic metals Cr, Fe and Co too low in energy beside many of their compounds, so one that has been made can seem unstable, most of all where that element is among its competing phases.", "r²SCAN can give a metal moments that are too large, or that the real one lacks, and can choose the wrong order."], "caution": "The crystal's structure or ground state is in some doubt; see the notes after the results.", "structure": {"cell": {"a": 3.02, "c": 8.897}, "sites": [["Ti", "2g", 0, 0, 0.3373], ["Ta", "1a", 0, 0, 0], ["Fe", "1d", 0.5, 0.5, 0.5], ["Fe", "2h", 0.5, 0.5, 0.1673]], "relaxed_in": "r²SCAN", "starting_structure": "a calculated one from the Alexandria database"}, "values": {"filled_shells": {"Ti 3d": {"electrons_per_atom": 2.9, "centre_eV": -2.17, "lower_mark_eV": -3.8, "upper_mark_eV": -0.8}, "Ta 5d": {"electrons_per_atom": 4.1, "centre_eV": -3.04, "lower_mark_eV": -4.8, "upper_mark_eV": -1.2}, "Fe 3d": {"electrons_per_atom": 6.9, "centre_eV": -2.06, "lower_mark_eV": -3.6, "upper_mark_eV": -0.8}}, "states_at_the_fermi_level_per_eV_per_atom": 0.49, "mean_states_per_eV_per_atom_in_ranges_from_the_fermi_level": {"−1.5 to 0 eV": 1.03, "−0.3 to 0 eV": 0.42, "0 to 0.3 eV": 0.71, "0 to 1.5 eV": 0.9}, "shares_at_the_fermi_level_percent": {"Fe 3d": 42, "Ti 3d": 25, "Ta 5d": 14, "the rest": 19}, "states_at_the_fermi_level_per_eV_per_atom_of_its_element": {"Ti 3d": 0.36, "Ta 5d": 0.42, "Fe 3d": 0.42}}, "ground_state": {"method": "r²SCAN", "program": "our DFT code", "energy_above_hull_meV_per_atom": 31, "magnetic_order": "antiferromagnetic", "kind_of_order_is_decided_in_this_method": false}, "notes_on_the_results": {"notes": ["Within 1.5 eV of the Fermi level the density of states, per eV and atom and averaged over about 0.1 eV, is highest (1.81) at the lower end of that range. Within 1.5 eV of the Fermi level it is lowest (0.41) at −0.15 eV.", "The remaining notes are on the crystal's structure and ground state.", "The magnetic order is undecided, since the lowest states are too close to rank with confidence."]}, "run_times": {"this_property": ["Our DFT code, r²SCAN single point with density of states (12 atoms, 432 k-points, 1,936-point k-mesh for the density of states, spin-polarised): 77 s on 16 vCPUs (AMD EPYC)."]}}